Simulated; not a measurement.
{"property": "formation energy and charge levels of a defect in a 2D semiconductor or insulator", "host": "monolayer GeS (puckered)", "formula": "GeS", "defect": "an adatom of O", "symbol": "O_ad", "series": ["Adatoms on monolayer GeS, with what is put in changing", "Monolayers with O as an adatom, with the host changing"], "method": "Plane-wave PAW DFT in our DFT code, on a free-standing monolayer that repeats only in its plane, with no symmetry and no vibrations. r²SCAN+rVV10 made 117 rough relaxations in a cell of 48 sites at one k-point, from different sites, remade bonds, random moves and net spins, and from the lowest neutral shapes among 120 relaxations in the learned potential PET-MAD and in another. r²SCAN+rVV10 relaxed the lowest few at each charge in the main cell of 100 sites at Γ, and HSE06, which has no dispersion here, relaxed the lowest few of those, and each charge's shape at the next. r²SCAN+rVV10 also tried HSE06's lowest. rev-vdW-DF2 relaxed only r²SCAN+rVV10's lowest, or failing that HSE06's. Each of these three functionals has its own lattice, which is held. Forces were brought under 0.025 eV/Å. The charges from −2 to +2 were tried. The screened hybrid is a single point on HSE06's structure. It is r²SCAN with a share of exact exchange that follows the sheet's calculated screening, from 12% at short range to 100% at long range. Spin–orbit coupling is only in the values that name it, which are single points with any moment along the normal. Each listed charge's lowest state in the main cell was tested by our DFT code's search for lower electronic states. A charged cell is corrected to a lone defect by our own form of the dielectric-slab correction (after Komsa and others, Phys. Rev. X 4, 031044), with r²SCAN+rVV10's static polarisabilities and the far atoms' potentials.", "lab_check_and_known_error": "This kind missed its lab check for levels, sites and ionisation energies, and passed it for the type of doping. The levels were measured by tunnelling in Mo and W dichalcogenides on substrates, while these sheets are free, and are themselves uncertain by 0.1 to 0.35 eV. With spin–orbit shifts added, HSE06's one-electron levels missed 21 measured depths by 0.30 eV on average (14% of the gap, against a mark of 10%), mostly by being shallower, and ordered 87% of clearly different pairs rightly. Its charge transition levels missed 12 by 0.29 eV (15%), the screened hybrid's by 0.27 (14%), and both ordered only 55% rightly. HSE06 had the measured type of doping in 24 of 26 cases, and the site, shape or spin in 10 of 14, some of them measured on thicker crystals, and two hosts' ionisation energies missed by 3% on average. Before doubtful measurements were set aside those were 25 of 29, 10 of 15 and, for three hosts, 6%. No formation energy was checked against a measurement. In r²SCAN+rVV10, and mostly in Mo and W dichalcogenides, a cell about twice as large moved formation energies and levels by 0.02 eV on average (under 1% of the mean energy or gap), though a shallow carrier's can move by 0.2. In that functional VASP repeated 49 formation energies to 0.02 eV on average (0.7% of their mean size), and 99 levels to under 0.01 eV (0.3% of the gap). In 59 cases from across this kind, a search with three times the starts found an HSE06 state that was over 0.1 eV lower (4% of a typical gap) at 10 of 195 charges, by up to 0.85 eV, though at none in a Mo or W dichalcogenide.", "definitions": "A defect counts as named while its guests stay near their sites and no other atom leaves its own by most of a bond. Other defects of the same atoms, such as swaps, weren't searched in full. Charge transition levels are thermodynamic, between the lowest shapes and spins found at each charge, and include the weakly screened energy of charging a sheet in vacuum. Of the band gaps, only the screened hybrid's and G₀W₀'s have that energy too, so a level just beyond another method's edge (a negative depth) can be inside a free sheet's gap. The screened hybrid's depths can be a few tenths of an eV too large, as its gap is mostly wider than G₀W₀'s and lacks spin–orbit coupling. A substrate or a dielectric would narrow the gap, and make donors and acceptors shallower. A carrier spreads over the cell if its mean weight on the outer half of the atoms is over 60% of that on all. A charge that is only such a carrier isn't counted, and a method that doesn't hold a charge has no value for its levels. A defect that is positive at mid-gap acts as a donor, and one that is negative as an acceptor, while a neutral one may still be a deep trap. There two charges are given where a level lies within 0.1 eV, and a neutral defect's spread carrier counts as given up. The screening length is 2π times the in-plane polarisability. One-electron levels are Kohn–Sham eigenvalues above that method's valence band, aligned by the far atoms with no charge correction. They're among the ten bands on either side of the last filled one, less those that spread over the cell. Without spin or spin–orbit coupling each holds two electrons. HSE06's solid reservoirs have r²SCAN+rVV10's cells, which are scaled to its own minimum unless they hold layers, chains or molecules. In a limit that is rich in one of the host's elements, the monolayer sets the other's, and no further compound is considered. A method in which the monolayer is unstable against its elements has no such limits. Heights count from the bent sheet, and nearest atoms are in Å from the defect's middle, with z along the normal. Moments are Hirshfeld's. A small v is a vacancy.", "notes": ["In r²SCAN+rVV10 neutral O_ad is metastable, since the same atoms are lower as another defect, which is described at the end. No barrier between them was calculated, and no other neutral value is of that form.", "O_ad(+2) bends or strains the whole cell, so its energy depends on the cell's size.", "O_ad(+2) fits the model of its charge poorly, so its correction is less sure.", "O_ad(+1) bends or strains the whole cell, so its energy depends on the cell's size.", "O_ad(-1) bends or strains the whole cell, so its energy depends on the cell's size.", "O_ad(-2) bends or strains the whole cell, so its energy depends on the cell's size.", "O_ad(-2) fits the model of its charge poorly, so its correction is less sure.", "In the screened hybrid the charge +2 is stable over less than 0.15 eV, which is within the method's error."], "host_values": {"lattice_constants_Å": {"HSE06": [3.543, 4.653], "r²SCAN+rVV10": [3.533, 4.606], "rev-vdW-DF2": [3.67, 4.376]}, "bonds_in_HSE06_Å": {"Ge–S": [2.4, 2.41]}, "band_gap_eV": {"HSE06": 2.46, "screened hybrid": 3.46, "r²SCAN+rVV10": 1.98, "rev-vdW-DF2": 1.65, "r²SCAN+rVV10 with spin–orbit coupling": 1.96, "G₀W₀ from r²SCAN, on HSE06's structure": 3.44}, "valence_band_from_the_vacuum_eV": {"HSE06": -5.59, "screened hybrid": -6.14, "r²SCAN+rVV10": -5.34, "rev-vdW-DF2": -5.16, "r²SCAN+rVV10 with spin–orbit coupling": -5.34}, "static_screening_length_in_r²SCAN+rVV10_Å": 34.8, "carriers_trapped_by_the_perfect_sheet": {"about": "In the same cells and methods, the sheet with no defect was searched for a pair of holes or of electrons that traps itself, from joined atoms and broken bonds, and in HSE06 for a single carrier, from a few distortions. A positive depth means that they are lower trapped than in the band, and a negative one that the state is metastable. No barrier to trapping was calculated, and none of this was checked against a measurement.", "states": [{"carriers": "an electron", "structure_in_HSE06": "No bond is made or broken. The sheet bends by 0.1 Å across the cell. The largest moment is 0.28 μB, on Ge.", "transition": "(0/-1)", "below_the_conduction_band_eV": {"HSE06": -0.33, "screened hybrid": 0.19}}, {"carriers": "two electrons", "structure_in_HSE06": "One S lies 0.87 Å outwards and 0.64 Å sideways from a site of S, with 2 Ge at 2.31 Å. From it, that site's other neighbours are 1 Ge at 3.06 Å. Of the host's atoms, these have drawn apart: Ge–S from 2.41 to 3.12 Å and Ge–S from 2.41 to 3.13 Å. The sheet bends by 0.4 Å across the cell.", "transition": "(0/-2)", "below_the_conduction_band_eV": {"HSE06": -0.29, "screened hybrid": 0.2, "r²SCAN+rVV10": -0.5}}, {"carriers": "a hole", "structure_in_HSE06": "No bond is made or broken. The sheet bends by 0.2 Å across the cell. The largest moment is 0.40 μB, on Ge.", "transition": "(+1/0)", "above_the_valence_band_eV": {"HSE06": -0.45, "screened hybrid": 0.01}}, {"carriers": "two holes", "structure_in_HSE06": "One S lies 0.40 Å outwards and 1.13 Å sideways from a site of S, with 3 Ge at 2.27, 2.50 and 2.58 Å. From it, that site's other neighbours are 1 Ge at 4.03 Å. The sheet bends by 0.5 Å across the cell.", "transition": "(+2/0)", "above_the_valence_band_eV": {"HSE06": -0.61, "screened hybrid": -0.24, "r²SCAN+rVV10": -0.97}}]}, "formation_energy_eV_per_formula_unit": {"HSE06": -0.44, "r²SCAN+rVV10": -0.32, "rev-vdW-DF2": -0.46}}, "formation_energy_when_neutral_eV": {"caution": "Some of these results are doubtful; see the notes after them.", "from O₂ gas": {"HSE06": -1.67, "r²SCAN+rVV10": -1.71, "rev-vdW-DF2": -1.3}, "notes_on_the_results": {"caution": ["In HSE06 the neutral adatom has moved one of the sheet's atoms 1.6 Å off its site, so this isn't a plain adatom's value. At the charge 0 the same atoms were 0.1 eV lower as another defect, in r²SCAN+rVV10, which isn't counted. The defect bends or strains the whole cell, so its energies depend on the cell's size, and a substrate would change them."]}}, "energy_released_as_the_free_neutral_atom_joins_the_sheet_eV": {"HSE06": 4.39, "r²SCAN+rVV10": 4.54, "rev-vdW-DF2": 4.38}, "charge_with_the_Fermi_level_at_mid_gap": {"HSE06": "0", "screened hybrid": "0", "r²SCAN+rVV10": "0", "rev-vdW-DF2": "0"}, "charges_stable_within_the_gap": {"HSE06": [0, -2], "screened hybrid": [2, 0, -2]}, "charge_transition_levels": [{"transition": "(+2/+1)", "caution": "Some of these results are doubtful; see the notes after them.", "from_the_vacuum_eV": {"HSE06": -5.65, "screened hybrid": -5.86, "r²SCAN+rVV10": -5.86, "r²SCAN+rVV10 with spin–orbit coupling": -5.87}, "above_the_valence_band_eV": {"HSE06": -0.06, "screened hybrid": 0.28, "r²SCAN+rVV10": -0.53, "r²SCAN+rVV10 with spin–orbit coupling": -0.53}, "below_the_conduction_band_eV": {"HSE06": 2.52, "screened hybrid": 3.18, "r²SCAN+rVV10": 2.51, "r²SCAN+rVV10 with spin–orbit coupling": 2.49}, "notes_on_the_results": {"caution": ["At the charge +1 the carrier is lower when spread over the cell in HSE06 and r²SCAN+rVV10, where a higher state that holds it is counted. At the charge +2 the same atoms were 0.2 eV lower as another defect, in HSE06, which isn't counted. At the charge +1 the same atoms were 0.4 eV lower as another defect, in r²SCAN+rVV10's rough search, which isn't counted. In HSE06 the charge +1 is never the lowest (negative U)."]}}, {"transition": "(+1/0)", "caution": "Some of these results are doubtful; see the notes after them.", "from_the_vacuum_eV": {"HSE06": -6.04, "screened hybrid": -6.14, "r²SCAN+rVV10": -6.03, "r²SCAN+rVV10 with spin–orbit coupling": -6.04}, "above_the_valence_band_eV": {"HSE06": -0.45, "screened hybrid": 0.0, "r²SCAN+rVV10": -0.7, "r²SCAN+rVV10 with spin–orbit coupling": -0.7}, "below_the_conduction_band_eV": {"HSE06": 2.91, "screened hybrid": 3.46, "r²SCAN+rVV10": 2.68, "r²SCAN+rVV10 with spin–orbit coupling": 2.66}, "notes_on_the_results": {"caution": ["In HSE06 the neutral adatom has moved one of the sheet's atoms 1.6 Å off its site, so this isn't a plain adatom's value. In HSE06 and the screened hybrid the perfect sheet's own level for trapped holes is deeper than this one or within 0.2 eV of it, so in this step the defect holds them little better, if at all. At the charge +1 the carrier is lower when spread over the cell in HSE06 and r²SCAN+rVV10, where a higher state that holds it is counted. At the charge +1 the same atoms were 0.4 eV lower as another defect, in r²SCAN+rVV10's rough search, which isn't counted. At the charge 0 the same atoms were 0.1 eV lower as another defect, in r²SCAN+rVV10, which isn't counted. In HSE06 the charge +1 is never the lowest (negative U)."]}}, {"transition": "(0/-1)", "caution": "Some of these results are doubtful; see the notes after them.", "from_the_vacuum_eV": {"HSE06": -3.16, "screened hybrid": -3.31, "r²SCAN+rVV10": -3.36, "rev-vdW-DF2": -3.54, "r²SCAN+rVV10 with spin–orbit coupling": -3.36}, "above_the_valence_band_eV": {"HSE06": 2.43, "screened hybrid": 2.83, "r²SCAN+rVV10": 1.97, "rev-vdW-DF2": 1.62, "r²SCAN+rVV10 with spin–orbit coupling": 1.97}, "below_the_conduction_band_eV": {"HSE06": 0.03, "screened hybrid": 0.63, "r²SCAN+rVV10": 0.01, "rev-vdW-DF2": 0.04, "r²SCAN+rVV10 with spin–orbit coupling": -0.02}, "notes_on_the_results": {"caution": ["In HSE06 the neutral adatom has moved one of the sheet's atoms 1.6 Å off its site, so this isn't a plain adatom's value. At the charge 0 the same atoms were 0.1 eV lower as another defect, in r²SCAN+rVV10, which isn't counted. In HSE06 the charge -1 is never the lowest (negative U)."]}}, {"transition": "(-1/-2)", "from_the_vacuum_eV": {"HSE06": -3.72, "screened hybrid": -3.74, "r²SCAN+rVV10": -3.66, "rev-vdW-DF2": -3.89, "r²SCAN+rVV10 with spin–orbit coupling": -3.66}, "above_the_valence_band_eV": {"HSE06": 1.88, "screened hybrid": 2.4, "r²SCAN+rVV10": 1.68, "rev-vdW-DF2": 1.26, "r²SCAN+rVV10 with spin–orbit coupling": 1.67}, "below_the_conduction_band_eV": {"HSE06": 0.58, "screened hybrid": 1.06, "r²SCAN+rVV10": 0.3, "rev-vdW-DF2": 0.39, "r²SCAN+rVV10 with spin–orbit coupling": 0.28}, "notes_on_the_results": {"caution": ["In HSE06 the charge -1 is never the lowest (negative U)."]}}, {"transition": "(+2/0)", "caution": "Some of these results are doubtful; see the notes after them.", "from_the_vacuum_eV": {"HSE06": -5.85, "screened hybrid": -6.0, "r²SCAN+rVV10": -5.95, "rev-vdW-DF2": -5.73, "r²SCAN+rVV10 with spin–orbit coupling": -5.95}, "above_the_valence_band_eV": {"HSE06": -0.26, "screened hybrid": 0.14, "r²SCAN+rVV10": -0.61, "rev-vdW-DF2": -0.58, "r²SCAN+rVV10 with spin–orbit coupling": -0.61}, "below_the_conduction_band_eV": {"HSE06": 2.71, "screened hybrid": 3.32, "r²SCAN+rVV10": 2.59, "rev-vdW-DF2": 2.23, "r²SCAN+rVV10 with spin–orbit coupling": 2.57}, "notes_on_the_results": {"caution": ["In HSE06 the neutral adatom has moved one of the sheet's atoms 1.6 Å off its site, so this isn't a plain adatom's value. In HSE06 and the screened hybrid the perfect sheet's own level for trapped holes is deeper than this one or within 0.2 eV of it, so in this step the defect holds them little better, if at all. At the charge +2 the same atoms were 0.2 eV lower as another defect, in HSE06, which isn't counted. At the charge 0 the same atoms were 0.1 eV lower as another defect, in r²SCAN+rVV10, which isn't counted."]}}, {"transition": "(0/-2)", "caution": "Some of these results are doubtful; see the notes after them.", "from_the_vacuum_eV": {"HSE06": -3.44, "screened hybrid": -3.53, "r²SCAN+rVV10": -3.51, "rev-vdW-DF2": -3.72, "r²SCAN+rVV10 with spin–orbit coupling": -3.51}, "above_the_valence_band_eV": {"HSE06": 2.15, "screened hybrid": 2.61, "r²SCAN+rVV10": 1.82, "rev-vdW-DF2": 1.44, "r²SCAN+rVV10 with spin–orbit coupling": 1.82}, "below_the_conduction_band_eV": {"HSE06": 0.31, "screened hybrid": 0.85, "r²SCAN+rVV10": 0.16, "rev-vdW-DF2": 0.21, "r²SCAN+rVV10 with spin–orbit coupling": 0.13}, "notes_on_the_results": {"caution": ["In HSE06 the neutral adatom has moved one of the sheet's atoms 1.6 Å off its site, so this level may join two forms. At the charge 0 the same atoms were 0.1 eV lower as another defect, in r²SCAN+rVV10, which isn't counted."]}}], "agreement_of_the_methods": "HSE06, r²SCAN+rVV10 and rev-vdW-DF2 agree on the sign of the formation energy from the elements, and span 0.41 eV, or 24% of the largest. HSE06, screened hybrid, r²SCAN+rVV10 and rev-vdW-DF2 agree on its charge at mid-gap. From the vacuum, the 3 functionals' (+2/+1) levels span 0.21 eV, or 9% of HSE06's gap. From the vacuum, the 3 functionals' (+1/0) levels span 0.11 eV, or 4% of HSE06's gap. From the vacuum, the 4 functionals' (0/-1) levels span 0.38 eV, or 15% of HSE06's gap. From the vacuum, the 4 functionals' (-1/-2) levels span 0.23 eV, or 9% of HSE06's gap. From the vacuum, the 4 functionals' (+2/0) levels span 0.27 eV, or 11% of HSE06's gap. From the vacuum, the 4 functionals' (0/-2) levels span 0.28 eV, or 11% of HSE06's gap.", "states": [{"charge": 2, "method": "HSE06", "net_spin_μB": 0, "structure": "One Ge lies 0.88 Å beyond the sheet's outer plane of atoms, with 1 O at 1.81 Å and 2 S at 2.55 and 2.58 Å. One S lies 0.42 Å outwards and 1.31 Å sideways from a site of S, with 3 Ge at 2.26, 2.50 and 2.59 Å. One O lies 0.79 Å beyond the sheet's outer plane of atoms, bridging two atoms, with 2 Ge at 1.74 and 1.81 Å. A site of Ge is empty, and around it S–S is 3.33 Å, against 3.54 Å in the perfect sheet. Those two sites are 2.41 Å apart. The sheet bends by 0.7 Å across the cell.", "Bader_charges_e": ["Ge +1.19", "S -0.81", "O -1.27"], "one_electron_levels_in_the_gap_eV": {"HSE06": ["2.02: empty, 53% on S, 47% on Ge"], "r²SCAN+rVV10 with spin–orbit coupling": ["1.37 (×2): empty"]}, "charge_correction_eV": 2.57, "nearest_atoms": ["Ge 1.17 1.74 2.36", "S -2.31 -2.24 1.23", "O 2.81 1.01 2.07", "S 0.13 1.41 0.02", "Ge 3.28 0.06 0.69", "Ge -1.61 -1.74 -1.11", "Ge -3.59 -0.02 1.63", "Ge -3.34 -4.03 0.31", "S 1.82 3.92 1.22", "S 1.72 -1.47 0.54", "S -3.38 1.11 -0.45", "Ge 0.18 -4.13 0.95", "S 3.45 1.42 -1.10", "S -3.53 -3.17 -1.74", "S -5.50 -1.21 0.92", "S 5.22 -1.03 0.86", "Ge -1.66 2.85 -0.61", "S -1.77 -5.61 0.60", "Ge 1.56 2.97 -1.04", "S -1.77 3.80 1.56", "S 0.00 -3.53 -1.37", "S 5.32 3.61 1.18"]}, {"charge": 1, "method": "HSE06", "net_spin_μB": 1, "structure": "One Ge lies 0.82 Å beyond the sheet's outer plane of atoms, with 1 O at 1.82 Å and 2 S at 2.55 and 2.57 Å. One O lies 0.76 Å beyond the sheet's outer plane of atoms, bridging two atoms, with 2 Ge at 1.75 and 1.82 Å. A site of Ge is empty, and around it S–S is 3.34, 3.83 and 4.04 Å, against 3.54 Å in the perfect sheet. The sheet bends by 0.5 Å across the cell.", "largest_moments_μB": ["Ge 0.31", "S 0.24", "S 0.16", "S 0.06", "S 0.06"], "Bader_charges_e": ["Ge +1.17", "O -1.27"], "one_electron_levels_in_the_gap_eV": {"HSE06": ["1.13: down, empty, 60% on S, 40% on Ge"], "r²SCAN+rVV10 with spin–orbit coupling": ["0.52: empty"]}, "charge_correction_eV": 0.65, "nearest_atoms": ["Ge -0.18 0.61 2.24", "O 1.50 -0.04 2.02", "S -1.19 0.26 -0.09", "Ge 1.99 -1.05 0.68", "S 0.48 2.80 1.11", "S 0.43 -2.58 0.61", "S -3.35 -2.92 1.15", "S 2.16 0.26 -1.14", "S 3.93 -2.14 0.89", "Ge -2.99 1.71 -0.74", "Ge -4.85 -1.07 1.60", "Ge 0.25 1.80 -1.14", "S -3.10 2.69 1.43", "S 4.00 2.49 1.10"], "next_states_found": [{"higher_by_eV": {"HSE06": 0.17}, "net_spin_μB": 1, "structure": "One Ge lies 0.60 Å outwards and 0.93 Å sideways from a site of Ge, with 1 O at 1.87 Å and 2 S at 2.56 Å. From it, that site's other neighbours are 1 S at 3.45 Å. One O lies 0.76 Å beyond the sheet's outer plane of atoms, bridging two atoms, with 2 Ge at 1.74 and 1.87 Å. The sheet bends by 0.5 Å across the cell."}]}, {"charge": 0, "method": "HSE06", "net_spin_μB": 0, "structure": "One Ge lies 0.97 Å outwards and 0.83 Å sideways from a site of Ge, with 1 O at 1.80 Å and 2 S at 2.46 Å. One Ge lies 1.37 Å inwards and 0.88 Å sideways from a site of Ge, with 1 O at 1.74 Å and 3 S at 2.16, 2.26 and 2.28 Å. One S lies 0.70 Å outwards and 0.79 Å sideways from a site of S, with 2 Ge at 2.16 and 2.37 Å. One O lies 0.13 Å outwards and 0.95 Å sideways from a site of Ge, with 2 Ge at 1.74 and 1.80 Å. The sheet bends by 0.7 Å across the cell.", "Bader_charges_e": ["Ge +1.15", "Ge +1.76", "S -0.83", "O -1.31"], "one_electron_levels_in_the_gap_eV": {"HSE06": [], "r²SCAN+rVV10 with spin–orbit coupling": []}, "nearest_atoms": ["Ge -0.71 -1.87 -2.71", "Ge 0.53 0.51 -0.57", "S -0.58 0.42 1.28", "O -0.19 -0.34 -1.91", "S 0.89 2.44 -1.69", "S 2.54 -0.46 -0.12", "Ge -2.66 1.55 1.10", "S -2.55 -2.74 -1.30", "S 1.08 -3.23 -1.73", "Ge 2.77 -1.60 -2.26", "Ge 4.25 1.22 0.61", "Ge -2.47 -3.34 1.00", "Ge -4.25 -1.07 -1.61", "S -4.27 -0.31 0.66", "S 2.70 4.28 0.80", "S -2.59 2.16 -1.22", "Ge 0.99 -3.40 0.67", "S -0.85 4.35 0.84"], "next_states_found": [{"higher_by_eV": {"HSE06": 0.47}, "net_spin_μB": 0, "structure": "One Ge lies 0.76 Å beyond the sheet's outer plane of atoms, with 1 O at 1.82 Å and 2 S at 2.55 and 2.57 Å. One O lies 0.73 Å beyond the sheet's outer plane of atoms, bridging two atoms, with 2 Ge at 1.75 and 1.82 Å. A site of Ge is empty, and around it S–S is 3.38, 3.65 and 3.72 Å, against 3.54 Å in the perfect sheet. The sheet bends by 0.4 Å across the cell."}]}, {"charge": -1, "method": "HSE06", "net_spin_μB": 1, "structure": "One Ge lies 0.99 Å outwards and 0.69 Å sideways from a site of Ge, with 1 O at 1.78 Å and 2 S at 2.47 and 2.51 Å. From it, that site's other neighbours are 1 S at 4.25 Å. One Ge lies 1.21 Å inwards and 0.89 Å sideways from a site of Ge, with 1 O at 1.78 Å and 3 S at 2.30, 2.43 and 2.57 Å. One O lies 0.11 Å outwards and 1.04 Å sideways from a site of Ge, with 2 Ge at 1.78 Å. Those two sites are 3.91 Å apart. The sheet bends by 0.5 Å across the cell.", "largest_moments_μB": ["Ge 0.29", "S 0.22", "S 0.20", "S 0.08"], "Bader_charges_e": ["Ge +1.13", "Ge +1.37", "O -1.32"], "one_electron_levels_in_the_gap_eV": {"HSE06": ["0.96: up, filled, 58% on S, 40% on Ge", "2.12: down, empty, 53% on S, 45% on Ge"], "r²SCAN+rVV10 with spin–orbit coupling": ["0.00: filled", "0.81: filled", "1.57: empty"]}, "charge_correction_eV": 0.68, "nearest_atoms": ["Ge -0.84 -1.69 -2.54", "Ge 0.27 0.62 -0.21", "O -0.23 -0.26 -1.68", "S -1.06 -0.25 1.45", "S 2.40 -0.47 0.18", "S -2.73 -2.67 -1.21", "S 0.92 -3.14 -1.62", "S 0.80 2.58 -1.79", "Ge 2.57 -1.41 -2.01", "Ge 4.07 1.23 0.70", "S -2.66 2.03 -1.02", "Ge -4.45 -1.03 -1.48", "Ge -2.80 1.28 1.34", "S 2.57 4.35 0.75", "S -0.94 4.37 0.83", "Ge 0.84 -3.32 0.77", "Ge -2.66 -3.24 1.08"], "next_states_found": [{"higher_by_eV": {"HSE06": 0.14}, "net_spin_μB": 1, "structure": "One O lies 0.87 Å beyond the sheet's outer plane of atoms, bridging two atoms, with 2 Ge at 1.80 and 1.84 Å. Of the host's atoms, these have drawn apart: Ge–S from 2.41 to 3.20 Å. The sheet bends by 0.6 Å across the cell."}, {"higher_by_eV": {"HSE06": 0.46}, "net_spin_μB": 1, "structure": "One O lies 0.93 Å beyond the sheet's outer plane of atoms, bridging two atoms, with 2 Ge at 1.81 Å. Of the host's atoms, these have drawn apart: Ge–S from 2.41 to 3.08 Å (×2). The sheet bends by 0.9 Å across the cell."}]}, {"charge": -2, "method": "HSE06", "net_spin_μB": 0, "structure": "One O lies 0.96 Å beyond the sheet's outer plane of atoms, bridging two atoms, with 2 Ge at 1.81 Å. Of the host's atoms, these have drawn apart: Ge–S from 2.41 to 3.14 Å (×2). The sheet bends by 0.9 Å across the cell.", "Bader_charges_e": ["O -1.30"], "one_electron_levels_in_the_gap_eV": {"HSE06": ["0.03: filled, 48% on Ge, 47% on S, 5% on O", "0.21: filled, 58% on S, 41% on Ge"], "r²SCAN+rVV10 with spin–orbit coupling": ["0.07 (×2): filled", "0.23 (×2): filled"]}, "charge_correction_eV": 2.63, "nearest_atoms": ["O 0.00 0.00 -3.02", "Ge 1.52 -0.82 -2.49", "Ge -1.52 -0.82 -2.49", "S 0.00 -2.68 -1.74", "S 0.00 2.73 -1.62", "S 1.71 0.03 -0.10", "S -1.71 0.03 -0.10"], "next_states_found": [{"higher_by_eV": {"HSE06": 0.05}, "net_spin_μB": 0, "structure": "One Ge lies 0.63 Å outwards and 0.87 Å sideways from a site of Ge, with 1 O at 1.82 Å and 2 S at 2.43 and 2.60 Å. From it, that site's other neighbours are 1 S at 3.28 Å. One S lies 0.25 Å outwards and 0.94 Å sideways from a site of S, with 3 Ge at 2.32, 2.43 and 2.62 Å. From it, that site's other neighbours are 1 Ge at 3.83 Å. One O lies 0.90 Å beyond the sheet's outer plane of atoms, bridging two atoms, with 2 Ge at 1.76 and 1.82 Å. Those two sites are 2.42 Å apart. The sheet bends by 0.8 Å across the cell."}, {"higher_by_eV": {"HSE06": 0.26}, "net_spin_μB": 0, "structure": "One Ge lies 0.88 Å outwards and 0.57 Å sideways from a site of Ge, with 1 O at 1.77 Å and 2 S at 2.48 and 2.52 Å. One Ge lies 0.98 Å inwards and 0.79 Å sideways from a site of Ge, with 1 O at 1.80 Å and 2 S at 2.56 and 2.67 Å. One S lies 0.79 Å outwards and 0.63 Å sideways from a site of S, with 2 Ge at 2.35 and 2.43 Å. One O lies 0.11 Å inwards and 1.13 Å sideways from a site of Ge, with 2 Ge at 1.77 and 1.80 Å. Of the host's atoms, these have drawn apart: Ge–S from 2.41 to 3.11 Å. The sheet bends by 0.5 Å across the cell."}]}], "lowest_neutral_shapes_of_the_search": [{"method": "r²SCAN+rVV10, roughly, in the small cell", "above_the_lowest_eV": 0.0, "net_spin_μB": 0, "structure": "One Ge lies 0.91 Å outwards and 0.76 Å sideways from a site of Ge, with 1 O at 1.80 Å and 2 S at 2.45 Å. One Ge lies 1.22 Å inwards and 0.88 Å sideways from a site of Ge, with 1 O at 1.74 Å and 3 S at 2.16, 2.26 and 2.28 Å. One S lies 0.84 Å outwards and 0.83 Å sideways from a site of S, with 2 Ge at 2.16 and 2.38 Å. One O lies 0.91 Å sideways from a site of Ge, with 2 Ge at 1.74 and 1.80 Å. The sheet bends by 0.3 Å across the cell."}, {"method": "r²SCAN+rVV10, roughly, in the small cell", "above_the_lowest_eV": 0.35, "net_spin_μB": 0, "structure": "One Ge lies 0.51 Å outwards and 0.83 Å sideways from a site of Ge, with 1 O at 1.91 Å and 2 S at 2.52 and 2.55 Å. From it, that site's other neighbours are 1 S at 3.33 Å. One O lies 0.72 Å beyond the sheet's outer plane of atoms, bridging two atoms, with 2 Ge at 1.74 and 1.91 Å. The sheet bends by 0.2 Å across the cell."}, {"method": "r²SCAN+rVV10, roughly, in the small cell", "above_the_lowest_eV": 0.42, "net_spin_μB": 0, "structure": "One Ge lies 0.67 Å beyond the sheet's outer plane of atoms, with 1 O at 1.84 Å and 2 S at 2.55 and 2.58 Å. One O lies 0.71 Å beyond the sheet's outer plane of atoms, bridging two atoms, with 2 Ge at 1.75 and 1.84 Å. A site of Ge is empty, and around it S–S is 3.38, 3.60 and 3.64 Å, against 3.53 Å in the perfect sheet. The sheet bends by 0.2 Å across the cell."}, {"method": "r²SCAN+rVV10, roughly, in the small cell", "above_the_lowest_eV": 0.54, "net_spin_μB": 0, "structure": "One O lies 1.11 Å beyond the sheet's outer plane of atoms, in line with a site of S on the sheet's far side along the normal, with 1 Ge at 1.65 Å."}], "the_same_neutral_atoms_as_another_defect": {"lower_by_eV": {"HSE06": -0.01, "r²SCAN+rVV10": 0.07}, "method": "HSE06", "net_spin_μB": 0, "structure": "One Ge lies 0.78 Å inwards and 0.85 Å sideways from a site of Ge, with 1 O at 1.74 Å and 3 S at 2.16 and 2.27 (×2) Å. One S lies 0.99 Å beyond the sheet's outer plane of atoms, bridging two atoms, with 2 Ge at 2.16 and 2.39 Å. One O lies 1.25 Å inwards and 0.41 Å sideways from a site of S, with 2 Ge at 1.74 and 1.82 Å. From it, that site's other neighbours are 1 Ge at 3.76 Å. Those two sites are 2.42 Å apart. The sheet bends by 0.4 Å across the cell."}, "run_times": ["r²SCAN+rVV10 single point in our DFT code (48 atoms): 17 s on 4 vCPUs (AMD EPYC).", "r²SCAN+rVV10 rough relaxations of the search, up to eight in turn, in our DFT code, 21 runs (49 atoms): 72 to 2,048 s each on 4 vCPUs (AMD EPYC, Intel Xeon).", "relaxations with a learned potential, and not DFT (49 atoms): 3 s on one shared H100.", "relaxations with the learned potential PET-MAD, and not DFT (49 atoms): 80 s on 16 vCPUs (AMD EPYC).", "r²SCAN+rVV10 single point in our DFT code, 7 runs (100 to 101 atoms): 40 to 141 s each on 16 vCPUs (AMD EPYC, Intel Xeon).", "r²SCAN+rVV10 relaxation in our DFT code, 19 runs (101 atoms): 80 to 630 s each on 16 vCPUs (AMD EPYC, Intel Xeon).", "HSE06 single point in our DFT code (100 atoms): 12 s on one H200.", "HSE06 relaxation in our DFT code, 5 runs (101 atoms): 351 to 1,424 s each on 16 vCPUs (AMD EPYC, Intel Xeon).", "HSE06 relaxation in our DFT code, 18 runs (101 atoms): 14 to 34 s each on one H200.", "r²SCAN+rVV10 search for a lower electronic state in our DFT code, 7 runs (101 atoms): 104 to 304 s each on 16 vCPUs (AMD EPYC, Intel Xeon).", "HSE06 search for a lower electronic state in our DFT code, 5 runs (101 atoms): 29 to 37 s each on one H200.", "HSE06 search for a lower electronic state in our DFT code, 2 runs (101 atoms): 939 to 1,390 s each on 32 vCPUs (AMD EPYC, Intel Xeon).", "screened hybrid single point in our DFT code (100 atoms): 31 s on one H200.", "screened hybrid single point with a search for a lower electronic state in our DFT code (101 atoms): 1,007 s on 32 vCPUs (Intel Xeon).", "rev-vdW-DF2 single point in our DFT code (100 atoms): 22 s on 16 vCPUs (AMD EPYC).", "rev-vdW-DF2 relaxation with a search for a lower electronic state in our DFT code, 5 runs (101 atoms): 88 to 291 s each on 16 vCPUs (AMD EPYC, Intel Xeon).", "r²SCAN+rVV10 spin–orbit single point in our DFT code (100 atoms): 10 s on one H200.", "r²SCAN+rVV10 spin–orbit single point with a search for a lower electronic state in our DFT code (101 atoms): 244 s on 32 vCPUs (Intel Xeon).", "screened hybrid single point with a search for a lower electronic state in our DFT code, 4 runs (101 atoms): 47 to 101 s each on one H200.", "r²SCAN+rVV10 spin–orbit single point with a search for a lower electronic state in our DFT code, 4 runs (101 atoms): 11 to 29 s each on one H200."]}